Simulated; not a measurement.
{"formula": "Mn2Ru", "space_group": "P6_3/mmc", "property": "altermagnetism and spin splitting", "method": {"name": "r²SCAN", "program": "dft", "known_error": "Its classing of a given order agreed with a second analysis for all 137 antiferromagnets in our tests, so it is as sure as the calculated order and structure."}, "notes": ["The remaining notes are on the crystal's structure and ground state.", "A non-collinear magnetic order, of which none was calculated, may be lower.", "r²SCAN can give a metal moments that are too large, or that the real one lacks, and can choose the wrong order."], "caution": "The crystal's structure or ground state is in some doubt; see the notes after the results.", "structure": {"cell": {"a": 4.79, "c": 7.741}, "sites": [["Mn", "2a", 0, 0, 0], ["Mn", "6h", 0.1737, 0.3474, 0.25], ["Ru", "4f", "1/3", "2/3", 0.5706]], "relaxed_in": "r²SCAN", "starting_structure": "a calculated one from the Open Quantum Materials Database"}, "values": {"is_altermagnet": false, "largest_spin_moment_within_a_sphere_μB": 2.92, "best_other_order_less_best_altermagnet_meV_per_magnetic_atom": -298}, "ground_state": {"method": "r²SCAN", "program": "dft", "energy_above_hull_meV_per_atom": 222, "magnetic_order": "antiferromagnetic"}, "notes_on_the_results": {"notes": ["In the calculated order, spins are opposed in 2/3 of the Mn2–Mn2 pairs at 2.29 Å and in all of the Mn1–Mn2 pairs at 2.41 Å. An element's sites are numbered as they come in the structure. The real crystal's pattern can be another.", "It isn't an altermagnet, since a translation takes one spin's atoms to the other's, which makes the two spins' bands the same at every k-point. Of the orders that were searched, the best altermagnet lies 298 meV per Mn higher. That compares the best order of each sort on the structure and k-points of the search's rougher runs, and so leaves out what each gains by relaxing.", "The remaining notes are on the crystal's structure and ground state.", "In its magnetic order, a distortion strains the crystal by up to 0.9% and shifts atoms by up to 0.04 Å, which is averaged out in the structure that is given."]}}